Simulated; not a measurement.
{"material": "amorphous SiO₂/largely crystalline HfO₂ with an oxide layer of 75% Ti and 25% Hg", "family": "dipole layers between amorphous silica and largely crystalline hafnia", "design": {"dopant": "Ti", "codopant": "Hg", "share": 25}, "added_cations_1e14_per_cm2": {"Hg": 1.81, "Ti": 5.44}, "method": "Learned potentials made this structure. NEP89 quenched the two films, and PET-MAD relaxed them, and then, with every mass set to 25 u, melted the middle of the stack at 5000 K, held it at 3200 K for 4.5 ps, cooled it to 1400 K in 9 ps and then to 100 K, and relaxed it. r²SCAN at 500 eV (PAW, Γ point, dipole correction) then relaxed it for up to 12 steps, towards 0.12 eV/Å. Atoms tagged 0 stayed where the potentials put them, and those tagged 2 moved as one body. The undoped stacks' and crystalline oxides' values were calculated beforehand in the DFT code, with the same PAW files. A threshold shift is the vacuum step of a blank, which is the same stack with a layer of HfO₂, less this stack's.", "check_against_measurements": "This method missed its check: for six elements, differences between mean shifts were 0.32 V off, where 0.25 was allowed and predicting no change gives 0.44. That supports a large change's direction, and not its size. The other quantities are unchecked. No measured shift was compared for Hg. Measured with Ti alone, in other stacks: about +0.25 V for 1 nm of its oxide (Maeng et al., Applied Physics Letters 96, 082905, 2010).", "limits": "There is no silicon channel, gate metal or fixed charge, and the layer was put at the interface by hand. The potentials have no explicit long-range electrostatics. PET-MAD's energies favour large dipoles more than r²SCAN's do, so it probably exaggerates differences between layers. The slab's free faces can set its gap. The melt's height is fixed by an assumed volume for each oxide, which the added thickness mostly repeats.", "note": "This is one small glass. Its step scatters from glass to glass by 0.6 to 1.2 V, depending on the layer, so only the mean of many is a prediction. A state's shares are as the DFT code divides it among the atoms, and another division would give other shares.", "zero_of_the_shifts": "The blank only adds HfO₂ to HfO₂, which should shift nothing, yet its vacuum step lies 0.26 ± 0.05 V from that of the stack with no layer, for an unknown cause. So the zero of these shifts is unsure by about that much, and those from the blank were mostly more negative than the measured ones.", "threshold_shift_of_all_cells_V": {"mean": -0.39, "standard_error": 0.068, "cells": 112, "mean_from_the_stack_with_no_layer": -0.12}, "r2SCAN": {"vacuum_step_hafnia_less_silica_eV": -0.604, "slab_gap_eV": 1.925, "highest_filled_state_shares": {"Si": 0.0, "O": 0.95, "Hf": 0.05, "Ti": 0.0, "Hg": 0.0}, "lowest_empty_state_shares": {"Si": 0.01, "O": 0.41, "Hf": 0.02, "Ti": 0.1, "Hg": 0.45}, "threshold_shift_V": -1.001, "largest_force_left_eV_per_angstrom": 0.108, "dopants": {"Hg": {"effective_coordination_number": 2.46, "oxygen_bond_angstrom": 2.111, "share_of_its_oxygens_on_Si": 0.67, "share_of_its_oxygens_on_Hf": 0.67}, "Ti": {"effective_coordination_number": 4.41, "oxygen_bond_angstrom": 1.882, "share_of_its_oxygens_on_Si": 0.33, "share_of_its_oxygens_on_Hf": 0.67}}, "Si_O_Si_bridges": 40, "oxygens_on_one_Si": 16, "O_O_bonds": 0}, "structure_from_the_learned_potentials": {"cell_angstrom": [10.5, 10.5, 29.0], "elements": "Si Si O O Si O O Si O Si Si Si O O O O Si Si O O O O Si O O O O O Si O Si O O O O O Si O Si O Si O O O O O O O O O Si O Si Si Si Si O Si O O O O O Si Si O O O O O O Si O Hf O Hf O O O O O O O O O Hf O Hf Hf O O O O O O Hf Hf O Hf Hf O O O O O O Hf Hf O Hf Hf Hf O O Hf O Hf O O Hf O Hf O O Hf Hf O Hf O O O O O O Hf O O O O Hf O Hf O O Ti O Hg Ti O O O Ti O O Ti O O O O O Hg Ti O Ti O O", "tags": "0110000100011010001011010101101001010110101110000001011100011110110101012221211111212112122112121111211222211121222122222222121122211122112211111111111111111111111111", "positions_angstrom": [[4.136, 7.156, 6.361], [7.541, 0.44, 11.468], [7.634, 1.831, 10.634], [8.192, 3.64, 8.68], [0.783, 10.255, 6.013], [3.46, 0.611, 9.046], [5.888, 6.121, 8.58], [2.942, 7.677, 14.88], [10.328, 5.417, 7.958], [1.398, 2.364, 6.507], [1.23, 7.497, 5.932], [4.606, 6.374, 16.888], [8.084, 9.542, 10.802], [1.045, 3.868, 6.083], [2.44, 2.79, 9.913], [9.166, 0.664, 8.878], [3.33, 0.616, 7.438], [4.938, 7.411, 8.977], [6.002, 6.55, 16.071], [4.761, 0.127, 6.899], [4.791, 2.175, 13.342], [5.516, 5.491, 11.768], [5.347, 4.935, 7.558], [1.991, 1.016, 15.897], [4.253, 4.158, 8.467], [3.4, 6.369, 15.766], [7.31, 9.97, 7.114], [1.09, 6.237, 9.991], [8.752, 8.043, 10.726], [4.71, 5.647, 6.242], [8.402, 3.2, 10.229], [0.608, 2.029, 7.888], [0.932, 1.259, 5.378], [1.007, 0.655, 10.136], [3.703, 7.352, 7.92], [3.144, 4.961, 10.914], [5.804, 9.42, 7.183], [4.891, 2.819, 10.747], [7.136, 5.649, 11.876], [8.168, 1.87, 6.733], [10.449, 1.562, 9.291], [9.794, 10.191, 6.61], [8.359, 0.645, 12.854], [5.918, 0.404, 11.704], [3.151, 9.083, 15.605], [0.265, 6.257, 5.489], [1.03, 7.616, 7.562], [5.348, 8.243, 6.115], [2.071, 10.156, 7.032], [5.714, 8.797, 8.686], [7.937, 3.423, 7.106], [9.985, 2.788, 10.251], [8.584, 0.428, 7.357], [2.526, 1.186, 10.217], [3.764, 3.723, 9.972], [1.618, 5.611, 11.368], [6.418, 3.913, 6.929], [10.377, 4.962, 6.396], [2.784, 7.264, 5.505], [4.395, 7.578, 10.486], [9.893, 7.803, 11.868], [7.961, 4.378, 11.251], [7.3, 5.861, 13.46], [0.256, 6.779, 8.727], [4.79, 1.58, 11.846], [7.56, 6.977, 11.028], [2.973, 2.084, 6.809], [9.508, 7.682, 9.313], [0.846, 8.879, 5.162], [0.614, 4.81, 12.318], [8.918, 4.305, 6.151], [9.233, 10.414, 14.026], [3.712, 0.316, 23.774], [10.331, 7.313, 22.31], [6.198, 2.064, 22.01], [8.132, 2.317, 16.143], [6.195, 5.563, 22.017], [4.853, 7.242, 20.309], [10.136, 0.337, 20.044], [1.986, 1.211, 18.471], [6.43, 1.419, 15.936], [2.087, 9.18, 19.275], [0.946, 9.062, 22.018], [7.39, 6.629, 19.008], [0.944, 5.564, 22.023], [0.076, 6.69, 16.478], [1.33, 7.489, 14.693], [2.418, 2.064, 23.402], [5.957, 0.382, 17.61], [8.96, 3.812, 23.779], [8.921, 2.069, 21.814], [4.168, 7.723, 13.654], [10.19, 7.365, 20.158], [3.674, 2.071, 21.818], [4.761, 5.017, 17.819], [10.331, 3.814, 22.307], [3.415, 2.007, 19.576], [2.555, 3.801, 20.093], [2.202, 9.968, 17.273], [6.213, 3.608, 18.461], [6.196, 9.063, 22.015], [4.569, 0.395, 20.209], [7.491, 1.695, 18.33], [3.672, 9.062, 21.821], [3.709, 3.813, 23.776], [8.918, 5.562, 21.822], [2.417, 5.562, 23.407], [4.164, 8.988, 19.55], [9.829, 2.457, 17.547], [7.752, 5.645, 15.371], [2.417, 9.062, 23.405], [9.169, 2.1, 19.547], [8.96, 0.316, 23.769], [8.958, 7.313, 23.78], [7.666, 9.062, 23.403], [7.857, 3.846, 19.628], [10.334, 0.314, 22.302], [6.519, 3.812, 23.828], [3.669, 5.562, 21.82], [7.668, 2.064, 23.399], [3.709, 7.312, 23.775], [5.084, 0.314, 22.304], [6.521, 0.315, 23.828], [1.269, 3.812, 23.834], [8.89, 5.625, 19.702], [7.666, 5.562, 23.405], [4.193, 7.446, 18.0], [0.972, 2.711, 16.403], [1.271, 0.314, 23.828], [1.268, 7.315, 23.838], [6.518, 7.314, 23.831], [3.311, 0.884, 11.593], [0.674, 8.497, 17.358], [10.308, 3.771, 20.112], [5.08, 3.813, 22.303], [8.92, 9.06, 21.82], [8.628, 8.873, 14.225], [8.95, 9.057, 18.489], [0.946, 2.065, 22.015], [5.081, 7.311, 22.304], [4.858, 2.154, 18.143], [3.897, 5.605, 19.698], [4.112, 10.112, 17.739], [2.103, 3.759, 17.577], [0.085, 8.97, 19.354], [9.255, 0.888, 15.3], [3.388, 1.47, 14.54], [1.276, 4.54, 18.981], [9.662, 6.343, 14.535], [6.268, 9.277, 18.921], [2.314, 6.772, 12.265], [10.225, 8.065, 13.612], [8.747, 3.813, 14.769], [2.092, 6.118, 19.117], [7.489, 8.194, 17.984], [0.761, 2.82, 14.349], [10.202, 5.511, 18.148], [0.225, 9.869, 13.606], [7.245, 4.151, 16.772], [5.079, 3.906, 20.142], [5.78, 8.679, 14.822], [4.13, 6.656, 11.973], [0.672, 4.799, 15.766], [10.463, 4.371, 14.085], [6.794, 9.315, 16.478], [8.604, 7.013, 16.648]]}, "structure_after_r2SCAN": {"cell_angstrom": [10.5, 10.5, 29.0], "elements": "Si Si O O Si O O Si O Si Si Si O O O O Si Si O O O O Si O O O O O Si O Si O O O O O Si O Si O Si O O O O O O O O O Si O Si Si Si Si O Si O O O O O Si Si O O O O O O Si O Hf O Hf O O O O O O O O O Hf O Hf Hf O O O O O O Hf Hf O Hf Hf O O O O O O Hf Hf O Hf Hf Hf O O Hf O Hf O O Hf O Hf O O Hf Hf O Hf O O O O O O Hf O O O O Hf O Hf O O Ti O Hg Ti O O O Ti O O Ti O O O O O Hg Ti O Ti O O", "tags": "0110000100011010001011010101101001010110101110000001011100011110110101012221211111212112122112121111211222211121222122222222121122211122112211111111111111111111111111", "positions_angstrom": [[4.136, 7.156, 6.361], [7.658, 0.423, 11.471], [7.712, 1.84, 10.677], [8.192, 3.64, 8.68], [0.783, 10.255, 6.013], [3.46, 0.611, 9.046], [5.888, 6.121, 8.58], [3.396, 7.828, 14.906], [10.328, 5.417, 7.958], [1.398, 2.364, 6.507], [1.23, 7.497, 5.932], [5.167, 6.479, 16.832], [8.184, 9.536, 10.784], [1.045, 3.868, 6.083], [2.489, 2.797, 9.966], [9.166, 0.664, 8.878], [3.33, 0.616, 7.438], [4.938, 7.411, 8.977], [6.487, 6.593, 15.89], [4.761, 0.127, 6.899], [5.069, 2.249, 13.219], [5.644, 5.514, 11.911], [5.347, 4.935, 7.558], [2.439, 1.144, 15.939], [4.253, 4.158, 8.467], [3.859, 6.532, 15.816], [7.31, 9.97, 7.114], [1.212, 6.309, 9.932], [8.822, 8.037, 10.722], [4.71, 5.647, 6.242], [8.454, 3.206, 10.22], [0.608, 2.029, 7.888], [0.932, 1.259, 5.378], [1.046, 0.662, 10.15], [3.703, 7.352, 7.92], [3.285, 4.998, 10.87], [5.804, 9.42, 7.183], [4.992, 2.802, 10.656], [7.27, 5.67, 11.889], [8.168, 1.87, 6.733], [10.474, 1.542, 9.294], [9.794, 10.191, 6.61], [8.531, 0.583, 12.83], [6.03, 0.357, 11.665], [3.713, 9.245, 15.574], [0.265, 6.257, 5.489], [1.03, 7.616, 7.562], [5.348, 8.243, 6.115], [2.071, 10.156, 7.032], [5.714, 8.797, 8.686], [7.937, 3.423, 7.106], [10.031, 2.792, 10.225], [8.584, 0.428, 7.357], [2.569, 1.191, 10.252], [3.823, 3.712, 9.968], [1.772, 5.653, 11.284], [6.418, 3.913, 6.929], [10.377, 4.962, 6.396], [2.784, 7.264, 5.505], [4.456, 7.576, 10.499], [10.01, 7.783, 11.799], [8.029, 4.401, 11.206], [7.663, 5.885, 13.414], [0.256, 6.779, 8.727], [4.937, 1.574, 11.769], [7.607, 7.004, 11.015], [2.973, 2.084, 6.809], [9.509, 7.666, 9.282], [0.846, 8.879, 5.162], [0.763, 4.777, 12.144], [8.918, 4.305, 6.151], [9.624, 10.457, 13.882], [4.518, 0.453, 23.72], [11.138, 7.451, 22.257], [7.004, 2.201, 21.957], [8.745, 2.385, 16.072], [7.002, 5.7, 21.964], [5.596, 7.378, 20.254], [10.852, 0.472, 19.958], [2.754, 1.359, 18.532], [7.059, 1.481, 15.919], [2.773, 9.297, 19.258], [1.753, 9.199, 21.964], [8.083, 6.708, 18.947], [1.75, 5.702, 21.97], [0.61, 6.866, 16.4], [1.785, 7.696, 14.711], [3.225, 2.202, 23.349], [6.62, 0.499, 17.64], [9.766, 3.95, 23.725], [9.727, 2.206, 21.761], [4.483, 7.792, 13.601], [10.935, 7.476, 20.12], [4.48, 2.208, 21.765], [5.409, 5.135, 17.765], [11.138, 3.951, 22.254], [4.187, 2.147, 19.581], [3.32, 3.964, 19.987], [2.849, 10.14, 17.312], [6.927, 3.748, 18.409], [7.003, 9.2, 21.962], [5.368, 0.519, 20.129], [8.183, 1.821, 18.29], [4.478, 9.199, 21.768], [4.516, 3.95, 23.723], [9.724, 5.7, 21.768], [3.224, 5.7, 23.354], [4.864, 9.106, 19.519], [10.471, 2.576, 17.441], [8.266, 5.73, 15.28], [3.224, 9.199, 23.352], [9.896, 2.244, 19.481], [9.767, 0.454, 23.715], [9.765, 7.451, 23.727], [8.473, 9.199, 23.35], [8.611, 3.977, 19.545], [11.141, 0.451, 22.248], [7.325, 3.95, 23.775], [4.475, 5.7, 21.767], [8.475, 2.202, 23.345], [4.515, 7.45, 23.722], [5.891, 0.452, 22.25], [7.328, 0.453, 23.775], [2.075, 3.949, 23.781], [9.617, 5.765, 19.661], [8.473, 5.7, 23.352], [4.919, 7.604, 17.932], [1.561, 2.959, 16.304], [2.078, 0.452, 23.775], [2.075, 7.453, 23.784], [7.325, 7.451, 23.777], [3.433, 0.898, 11.589], [1.329, 8.63, 17.345], [11.066, 3.909, 20.038], [5.887, 3.95, 22.25], [9.727, 9.197, 21.767], [9.138, 8.909, 14.242], [9.616, 9.13, 18.433], [1.753, 2.203, 21.962], [5.888, 7.449, 22.251], [5.568, 2.305, 18.1], [4.635, 5.731, 19.669], [4.779, 10.231, 17.693], [2.734, 3.969, 17.451], [0.763, 9.087, 19.319], [9.787, 0.989, 15.095], [3.798, 1.521, 14.53], [2.008, 4.726, 18.916], [10.145, 6.428, 14.389], [6.97, 9.387, 18.919], [2.417, 6.77, 12.279], [10.651, 8.113, 13.458], [9.241, 3.861, 14.621], [2.841, 6.286, 19.089], [8.136, 8.293, 17.954], [1.394, 3.014, 14.259], [10.908, 5.704, 18.104], [0.552, 9.939, 13.262], [7.882, 4.25, 16.684], [5.85, 4.052, 20.104], [6.209, 8.783, 14.854], [4.271, 6.697, 12.023], [1.112, 4.964, 15.688], [10.896, 4.465, 13.987], [7.349, 9.375, 16.47], [9.146, 7.107, 16.546]]}, "run_times": ["melt and quench of 2 cells with the learned potential PET-MAD, 64 runs (166 atoms): 3,304 to 5,383 s each on 4 vCPUs (AMD EPYC, Intel Xeon).", "r²SCAN relaxation, 123 runs (166 atoms): 114 to 1,283 s each on 16 vCPUs (AMD EPYC, Intel Xeon).", "HSE06 single point, 4 runs (166 atoms): 434 to 530 s each on 16 vCPUs (AMD EPYC)."]}